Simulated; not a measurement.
{"formula": "W2N", "space_group": "P6_3/mmc", "property": "relaxed structure and formation energy", "method": {"name": "r²SCAN", "program": "our DFT code", "known_error": "On compounds other than oxides and halides in our tests, it missed measured formation enthalpies by 0.06 eV per atom and volumes by 1.6% on average."}, "notes": ["A learned potential took the relaxation's first steps, and DFT finished it. No distortion of lower symmetry was looked for, except any that an order of spins or orbitals brings, so the crystal may be unstable against one.", "The values with spin–orbit coupling rest on a further run, with no atom moved. All the others leave it out. In our tests on six compounds, our DFT code and VASP differed by 0.01 eV per atom on average in the coupling's effect on the formation energy.", "The hull is built from a list of measured and predicted phases of these elements, in the same method. Most of those were relaxed by a learned potential and then loosely by DFT, which in a few left the potential's cell as it was.", "In our tests the cohesive energies of 22 transition metals missed by 0.4 eV per atom on average, and a compound carries its elements' errors in proportion.", "The states at the Fermi level are averaged over about 0.1 eV.", "The formation energy is relative to bcc W and N₂ molecules."], "values": {"formation_energy_eV_per_atom": -0.249, "energy_above_hull_meV_per_atom": 72, "cohesive_energy_eV_per_atom": 7.16, "band_gap_eV": 0.0, "states_at_fermi_level_per_eV_per_atom": 0.53, "unenhanced_sommerfeld_coefficient_mJ_per_K2_per_mol_of_atoms": 1.25, "density_g_per_cm3": 17.44, "volume_Å3_per_atom": 12.11, "magnetic_order": "none", "formation_energy_with_spin_orbit_eV_per_atom": -0.237, "band_gap_with_spin_orbit_eV": 0.0, "states_at_fermi_level_with_spin_orbit_per_eV_per_atom": 0.49, "dimensions_of_bonding": 3, "is_polar": false, "nearest_neighbours_Å": {"W–N": 2.18}, "neighbours": {"W": "3 N at 2.18 Å and 10 W (3 at 2.84, 6 at 2.85 and 1 at 2.86 Å)", "N": "6 W at 2.18 Å [NW₆ trigonal prism]"}, "lowest_mixture_of_other_formulas": [{"formula": "WN", "space_group": "Pm-3m", "share_of_atoms": 0.667, "formation_energy_eV_per_atom": -0.481, "structure_is_from": "OQMD"}, {"formula": "W", "share_of_atoms": 0.333}], "energy_above_that_mixture_meV_per_atom": 72}, "measured": ["Measured on W2N (Fm-3m): density 17.893 g/cm³ (X-ray density).", "Measured on W2N (cubic, Fm-3m): density 17.8 g/cm³ (298 K).", "Measured on W2N (cubic, Fm-3m): density 17.7 g/cm³.", "Measured on W2N (Fm-3m): formation enthalpy -17 kcal/mol, or -0.246 eV/atom (298 K).", "Measured on W2N (Fm-3m): formation enthalpy -71.13 kJ/mol (298 K).", "Measured on W2N (Fm-3m): formation enthalpy -71.9 kJ/mol."], "structure": {"cell": {"a": 2.85, "c": 10.33}, "sites": [["W", "4f", "1/3", "2/3", 0.6118], ["N", "2c", "1/3", "2/3", 0.25]], "relaxed_in": "r²SCAN", "before_relaxation": {"source": "a calculated one from the Alexandria database", "space_group": "P6_3/mmc", "cell": {"a": 2.881, "c": 10.331}, "sites": [["W", "4f", "1/3", "2/3", 0.6116], ["N", "2c", "1/3", "2/3", 0.25]]}}, "notes_on_the_results": {"notes": ["Another structure of this formula, one from the Materials Project in space group R-3m, lies 40 meV per atom above the crystal.", "No lower state came from starting with parallel or opposed spins."]}, "run_times": {"relaxation_and_ground_state": ["The learned potential PET-MAD, first guess at the structure, which DFT may not use (6 atoms): 14 s on 4 vCPUs (Intel Xeon).", "Our DFT code, r²SCAN single point, 11 runs: from 5 s (6 atoms, 576 k-points, light settings) to 1.8 min (12 atoms, 288 k-points, spin-polarised, light settings) on 4 vCPUs (Intel Xeon), summing to 6.7 min.", "Our DFT code, r²SCAN relaxation, 2 runs (6 atoms, 676 k-points, spin-polarised, 6 steps): 26 to 45 s each on 16 vCPUs (Intel Xeon).", "Our DFT code, r²SCAN relaxation (6 atoms, 1,445 k-points, 6 steps): 60 s on 4 vCPUs (Intel Xeon).", "Our DFT code, r²SCAN single point with band energies (6 atoms, 784 k-points, bands at 248 k-points): 13 s on 4 vCPUs (Intel Xeon).", "Our DFT code, r²SCAN single point with density of states (6 atoms, 300 k-points, 2,400-point k-mesh for the density of states): 12 s on 4 vCPUs (Intel Xeon).", "Our DFT code, r²SCAN+SOC single point with density of states (6 atoms, 300 k-points, 2,400-point k-mesh for the density of states): 23 s on 16 vCPUs (AMD EPYC).", "Together these used 58 vCPU-minutes."]}}